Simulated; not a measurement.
{"formula": "AsOF", "space_group": "P2_1", "property": "effective masses", "method": {"name": "r²SCAN+rVV10 without spin–orbit coupling or phonons, as the bare bands' conductivity masses, averaged over each edge's carriers at 300 K", "program": "The DFT code and BoltzTraP2 26.3.1", "known_error": "In our tests against HSE06 with spin–orbit coupling, r²SCAN's mean masses were 8% off for the electrons of 12 semiconductors and 13% off for the holes of nine, which were mostly too light."}, "notes": ["A carrier's mass is the harmonic mean over directions.", "The distance to the next band is the least at one k-point, among the states within 0.1 eV of the edge.", "Coordinates of k are in the reciprocal axes of the conventional cell.", "The remaining notes are on the crystal's structure and ground state.", "The gap in r²SCAN+rVV10 is typically 20 to 30% too narrow, by our tests."], "structure": {"cell": {"a": 4.091, "b": 4.363, "c": 5.549, "beta": 104.79}, "sites": [["As", "2a", 0.165, 0, 0.2008], ["O", "2a", 0.1936, 0.6926, 0.9973], ["F", "2a", 0.1056, 0.2955, 0.6533]], "relaxed_in": "r²SCAN+rVV10", "starting_structure": "a calculated one from the Alexandria database"}, "values": {"electron_mass_mₑ": 1.4, "electron_masses_by_direction_mₑ": {"along a": 0.9, "along b": 1.2, "normal to the ab plane": 5.0}, "electron_density_of_states_mass_mₑ": 2.0, "effective_density_of_conduction_states_at_300_K_per_cm3": 6.9e+19, "conduction_bottom_at": "Γ", "distance_to_the_next_conduction_band_eV": 0.53, "hole_mass_mₑ": 2.1, "hole_masses_by_direction_mₑ": {"along b": 1.2, "along a": 2.5, "normal to the ab plane": 4.5}, "hole_density_of_states_mass_mₑ": 3.6, "effective_density_of_valence_states_at_300_K_per_cm3": 1.7e+20, "valence_top_at": "near k = (0.4, 0, −0.25)", "distance_to_the_next_valence_band_eV": 0.8}, "ground_state": {"method": "r²SCAN+rVV10", "program": "dft", "energy_above_hull_meV_per_atom": 10, "magnetic_order": "none"}, "notes_on_the_results": {"notes": ["The remaining notes are on the crystal's structure and ground state.", "The crystal's relaxation began in space group P1 with 6 atoms in the primitive cell, and ended within 0.03 Å of the higher symmetry of space group P2_1.", "The crystal lies 10 meV per atom above another structure of this formula, one from Alexandria in space group Cc."]}, "run_times": {"this_property": ["r²SCAN+rVV10 single point with band energies, 5 runs (6 atoms, 96 k-points): from 6 s (bands at 282 k-points) to 9 s (bands at 320 k-points) on 16 vCPUs (AMD EPYC), summing to 38 s.", "r²SCAN+rVV10 single point with band energies (6 atoms, 96 k-points, bands at 1 k-point): 8 s on 4 vCPUs (AMD EPYC).", "BoltzTraP2, band interpolation and Boltzmann transport (6 atoms, 2 bands, 815 irreducible k-points): 19 s on 4 vCPUs (AMD EPYC).", "Together these used 12 vCPU-minutes."]}}